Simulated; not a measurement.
{"formula": "Cu2ZnIn2S5", "space_group": "Cm", "property": "infrared spectrum", "method": {"name": "r²SCAN, from the harmonic vibrations at Γ and the Born charges", "program": "dft", "known_error": "In our tests of r²SCAN on 200 measured infrared and Raman lines of 41 crystals, half of the frequencies were within 1.6% and nine in ten within 7%, soft ones worst, but no intensity was compared with a measurement."}, "notes": ["By symmetry, the optical modes are 18A′ + 9A″, seen in both Raman and infrared spectra.", "Only a few kinds of bond are examined in naming a mode's motion, so it may also stretch others.", "The lines are at their harmonic, transverse frequencies. Stability away from Γ wasn't calculated. Intensities are areas, averaged over directions and for a mole of the formula as it's written. A relative one has the largest as 100. Brackets give the direction of the field that is absorbed. Only the main shares of the kinetic energy are given.", "The remaining notes are on the crystal's structure and ground state.", "r²SCAN puts Cu's and Ag's filled d levels too high, so such a compound's gap is typically 0.6 to 1.1 eV too narrow, and can close."], "caution": "Some of these results are doubtful; see the notes after them.", "structure": {"cell": {"a": 20.263, "b": 3.91, "c": 5.477, "beta": 105.68}, "sites": [["Cu", "2a", 0, 0, 0], ["Cu", "2a", 0.1998, 0, 0.2017], ["Zn", "2a", 0.4062, 0, 0.4154], ["In", "2a", 0.5965, 0, 0.6031], ["In", "2a", 0.8025, 0, 0.8183], ["S", "2a", 0.1005, 0, 0.3269], ["S", "2a", 0.3004, 0, 0.5311], ["S", "2a", 0.4963, 0, 0.7749], ["S", "2a", 0.7001, 0, 0.98], ["S", "2a", 0.9073, 0, 0.1755]], "relaxed_in": "r²SCAN", "starting_structure": "a calculated one from the Materials Project"}, "values": {"infrared_active_lines": 27, "strongest_line_cm-1": 234, "its_intensity_km_per_mol": 435, "total_intensity_km_per_mol": 2492, "highest_polar_longitudinal_frequency_cm-1": 351, "lines": [{"frequency_cm-1": 51, "symmetry": "A″ (∥ b)", "relative_intensity": 0, "raman_active": true, "kinetic_energy": "In 71%, S 18%"}, {"frequency_cm-1": 56, "symmetry": "A″ (∥ b)", "relative_intensity": 0, "raman_active": true, "kinetic_energy": "Cu 67%, S 24%"}, {"frequency_cm-1": 67, "symmetry": "A″ (∥ b)", "relative_intensity": 2, "raman_active": true, "kinetic_energy": "Cu 48%, In 36%, S 16%"}, {"frequency_cm-1": 77, "symmetry": "A′ (⊥ b)", "relative_intensity": 0, "raman_active": true, "kinetic_energy": "In 36%, Cu 30%, Zn 20%"}, {"frequency_cm-1": 77, "symmetry": "A″ (∥ b)", "relative_intensity": 0, "raman_active": true, "kinetic_energy": "Zn 51%, In 19%, S 16%"}, {"frequency_cm-1": 77, "symmetry": "A′ (⊥ b)", "relative_intensity": 0, "raman_active": true, "kinetic_energy": "Cu 44%, In 42%"}, {"frequency_cm-1": 85, "symmetry": "A′ (⊥ b)", "relative_intensity": 0, "raman_active": true, "kinetic_energy": "Cu 54%, In 31%"}, {"frequency_cm-1": 92, "symmetry": "A′ (⊥ b)", "relative_intensity": 0, "raman_active": true, "kinetic_energy": "Cu 54%, In 18%, Zn 18%"}, {"frequency_cm-1": 123, "symmetry": "A′ (⊥ b)", "relative_intensity": 0, "raman_active": true, "kinetic_energy": "In 48%, Cu 38%"}, {"frequency_cm-1": 133, "symmetry": "A′ (⊥ b)", "relative_intensity": 0, "raman_active": true, "kinetic_energy": "Zn 30%, Cu 29%, In 29%"}, {"frequency_cm-1": 141, "symmetry": "A′ (⊥ b)", "relative_intensity": 2, "raman_active": true, "kinetic_energy": "Cu 57%, In 21%, Zn 16%"}, {"frequency_cm-1": 156, "symmetry": "A′ (⊥ b)", "relative_intensity": 0, "raman_active": true, "kinetic_energy": "Zn 41%, Cu 29%, In 20%"}, {"frequency_cm-1": 234, "symmetry": "A′ (⊥ b)", "relative_intensity": 100, "raman_active": true, "kinetic_energy": "S 75%", "motion": "stretches Cu–S"}, {"frequency_cm-1": 236, "symmetry": "A″ (∥ b)", "relative_intensity": 100, "raman_active": true, "kinetic_energy": "S 72%, Cu 22%", "motion": "stretches Cu–S"}, {"frequency_cm-1": 245, "symmetry": "A″ (∥ b)", "relative_intensity": 9, "raman_active": true, "kinetic_energy": "S 76%, Cu 21%", "motion": "stretches Cu–S"}, {"frequency_cm-1": 251, "symmetry": "A′ (⊥ b)", "relative_intensity": 57, "raman_active": true, "kinetic_energy": "S 84%", "motion": "stretches Cu–S"}, {"frequency_cm-1": 271, "symmetry": "A″ (∥ b)", "relative_intensity": 30, "raman_active": true, "kinetic_energy": "S 79%", "motion": "stretches Zn–S"}, {"frequency_cm-1": 271, "symmetry": "A′ (⊥ b)", "relative_intensity": 43, "raman_active": true, "kinetic_energy": "S 86%", "motion": "stretches Cu–S and Zn–S"}, {"frequency_cm-1": 282, "symmetry": "A′ (⊥ b)", "relative_intensity": 46, "raman_active": true, "kinetic_energy": "S 85%"}, {"frequency_cm-1": 293, "symmetry": "A″ (∥ b)", "relative_intensity": 10, "raman_active": true, "kinetic_energy": "S 87%"}, {"frequency_cm-1": 296, "symmetry": "A′ (⊥ b)", "relative_intensity": 12, "raman_active": true, "kinetic_energy": "S 89%"}, {"frequency_cm-1": 301, "symmetry": "A″ (∥ b)", "relative_intensity": 53, "raman_active": true, "kinetic_energy": "S 85%"}, {"frequency_cm-1": 303, "symmetry": "A′ (⊥ b)", "relative_intensity": 3, "raman_active": true, "kinetic_energy": "S 98%"}, {"frequency_cm-1": 309, "symmetry": "A′ (⊥ b)", "relative_intensity": 38, "raman_active": true, "kinetic_energy": "S 80%", "motion": "stretches Zn–S"}, {"frequency_cm-1": 328, "symmetry": "A′ (⊥ b)", "relative_intensity": 53, "raman_active": true, "kinetic_energy": "S 88%"}, {"frequency_cm-1": 332, "symmetry": "A′ (⊥ b)", "relative_intensity": 14, "raman_active": true, "kinetic_energy": "S 87%"}, {"frequency_cm-1": 351, "symmetry": "A′ (⊥ b)", "relative_intensity": 0, "raman_active": true, "kinetic_energy": "S 85%"}]}, "ground_state": {"method": "r²SCAN", "program": "dft", "energy_above_hull_meV_per_atom": 12, "magnetic_order": "none"}, "notes_on_the_results": {"notes": ["The second strongest line, at 236 cm⁻¹, is 100% as strong as the strongest, so a small error could make them change places.", "The Born charges, as means over directions and each element's atoms, are 0.84 for Cu, 2.08 for Zn, 2.88 for In and −1.90 for S. A line's dipole needn't follow from the mean Born charges, since their principal values run from −2.79 to −1.16 for S."]}, "run_times": {"this_property": ["r²SCAN DFPT Γ-point phonons, permittivity and Born charges with their ground state (10 atoms, 192 k-points, further k-points of its own for the field's response): 1.8 min on 16 vCPUs (AMD EPYC)."]}}